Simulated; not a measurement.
{"formula": "CdSe", "space_group": "P6_3mc", "property": "piezoelectric response", "method": {"name": "r²SCAN+rVV10, from the Berry phases and stresses of strained cells, the Born charges and the vibrations at Γ, at 0 K, with the response to a field in r²SCAN", "program": "dft", "known_error": "In our tests of r²SCAN on three crystals like wurtzite, d₃₃ was 2 to 20% from the measured one, and a soft crystal's coefficients, or those whose electrons' and atoms' parts largely cancel, can be much further off."}, "notes": ["The coefficients are the independent ones of one domain, in Voigt's notation, with x along a and y in the plane of a and b. e is for a held strain, and d for a free crystal."], "caution": "The crystal's structure or ground state is in some doubt; see the notes after the results.", "values": {"largest_longitudinal_e_C_per_m2": 0.32, "largest_longitudinal_d_pC_per_N": 7.9, "largest_shear_d_pC_per_N": 12.3, "size_of_hydrostatic_d_pC_per_N": 0.5, "largest_longitudinal_g_mV_m_per_N": 85.4, "largest_thickness_coupling_k2_percent": 1.4, "largest_shear_thickness_coupling_k2_percent": 3.1, "largest_clamped_film_e31f_C_per_m2": 0.34, "largest_harvesting_figure_GPa": 1.3, "e_C_per_m2": {"e15": -0.15, "e31": -0.19, "e33": 0.32}, "d_pC_per_N": {"d15": -12.3, "d31": -4.2, "d33": 7.9}, "elastic_constants_GPa": {"C11": 73.5, "C12": 47.3, "C13": 40.3, "C33": 83.3, "C44": 12.1}}, "measured": ["Measured: C11 74 GPa (hexagonal, class 6mm).", "Measured: C11 74.1 GPa (hexagonal, single crystal, 298 K).", "Measured: C11 70.46 GPa (hexagonal, single crystal, 298 K).", "Measured: C12 45.2 GPa (hexagonal, point group 6mm, single crystal).", "Measured: C12 45.2 GPa.", "Measured: C12 46.1 GPa.", "Measured: C13 39.3 GPa (hexagonal, point group 6mm, single crystal).", "Measured: C13 39.3 GPa (hexagonal, single crystal, constant electric field).", "Measured: C13 39.3 GPa (single crystal, 298 K).", "Measured: C33 83.6 GPa (hexagonal, single crystal, constant electric field).", "Measured: C33 83.55 GPa (hexagonal, single crystal, 298 K).", "Measured: C33 84.51 GPa (wurtzite, single crystal, 298 K, adiabatic).", "Measured: C44 13.2 GPa.", "Measured: C44 13 GPa (hexagonal, 298 K, ultrasound).", "Measured: piezoelectric coefficient d15 -10.5 pC/N (hexagonal, single crystal).", "Measured: piezoelectric coefficient d15 -10.51 pC/N (single crystal).", "Measured: piezoelectric coefficient d31 -3.9 pC/N (hexagonal, single crystal).", "Measured: piezoelectric coefficient d31 -3.92 pC/N (single crystal).", "Measured: piezoelectric coefficient d31 -3.8 pC/N (hexagonal, point group 6mm).", "Measured: piezoelectric coefficient d33 7.8 pC/N (hexagonal, single crystal).", "Measured: piezoelectric coefficient e15 -0.138 C/m² (wurtzite).", "Measured: piezoelectric coefficient e15 -0.138 C/m² (298 K).", "Measured: piezoelectric coefficient e15 -0.14 C/m² (hexagonal, class 6mm).", "Measured: piezoelectric coefficient e31 -0.16 C/m² (hexagonal, class 6mm).", "Measured: piezoelectric coefficient e33 0.347 C/m² (298 K)."], "structure": {"cell": {"a": 4.317, "c": 7.041}, "sites": [["Cd", "2b", "1/3", "2/3", 0], ["Se", "2b", "1/3", "2/3", 0.3759]], "relaxed_in": "r²SCAN+rVV10", "starting_structure": "a measured one from the Crystallography Open Database"}, "ground_state": {"method": "r²SCAN+rVV10", "program": "dft", "energy_above_hull_meV_per_atom": 0, "magnetic_order": "none"}, "notes_on_the_results": {"notes": ["The longitudinal e is largest in size along c, at +0.32 C/m². Of that, −0.70 comes from the electrons with the atoms held, and +1.02 from the atoms' shifts, which follow the vibration at 165 cm⁻¹ (59% Se and 41% Cd, by kinetic energy).", "A plate's most nearly longitudinal thickness vibration has a coupling k² of up to 1.4%, with the plate's normal along c. Along it, the static permittivity with the cell held is 9.9, and the stiffness against stretching is 83 GPa. A shear thickness vibration's k² is up to 3.1%, with the normal along any direction 31° from c.", "In a film that its substrate holds in the plane, the transverse coefficient e₃₁,f, which is the charge on its faces for a stretch in the plane, is up to 0.34 C/m² in size, with the film's normal along c. The harvesting figure e₃₁,f²/ε is up to 1.3 GPa, with the normal along c, where the film's relative permittivity is 10.1.", "In size, the largest longitudinal d is 7.9 pC/N, along c. The largest voltage coefficient g of a plate with electrodes on its faces, which is d over the free crystal's permittivity, both along its normal, is 85.4 mV m/N, along c. The largest shear coefficient of any cut is 12.3 pC/N in size, with the field along any direction normal to c, and the shear in a plane that contains the field. The hydrostatic coefficient, which is the polarisation that an equal pressure on all sides gives, is 0.5 pC/N in size. For a field along the polar axis, in whichever sense gives the larger result, the least of the three principal strain coefficients is −4.2 pC/N.", "The remaining notes are on the crystal's structure and ground state.", "At its size, the gap in r²SCAN+rVV10 is typically 20 to 40% too narrow, by our tests, and can be under half the real one."]}, "run_times": {"this_property": ["r²SCAN+rVV10 finite-difference Γ-point phonons with their ground state (4 atoms, 245 k-points): 2.6 min on 16 vCPUs (Intel Xeon).", "r²SCAN DFPT permittivity and Born charges with their ground state (4 atoms, 245 k-points, 1,568-point k-mesh for the field's response in a reduced basis): 3.5 min on 4 vCPUs (Intel Xeon).", "r²SCAN+rVV10 single point with Berry-phase polarisation, 5 runs (4 atoms, 320 k-points): 11 to 25 s each on 4 vCPUs (AMD EPYC), summing to 81 s.", "Together these used 61 vCPU-minutes."]}}